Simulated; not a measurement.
{"formula": "BaIn2O4", "space_group": "P2_1/m", "property": "Seebeck coefficient against doping and temperature", "of": {"carriers": "electrons"}, "method": {"name": "Boltzmann equation at a constant relaxation time, on HSE06's bands with spin–orbit coupling, as our own script fitted them to its levels and r²SCAN's", "program": "The DFT code and BoltzTraP2 26.3.1", "known_error": "In our only tests with gaps over 1 eV in r²SCAN, on three oxides and TiCoSb, whose gaps reach 2.2 eV, it fell short of all 14 measured coefficients, typically by a third."}, "notes": ["BoltzTraP2 interpolated the bands from 303 k-points that symmetry leaves distinct, and misses further points near the edges by about 2 meV.", "Each mass is that of one parabolic band with as many electrons and the same conductivity or Seebeck coefficient.", "The values without an axis are for grains of all orientations side by side. In so low a symmetry the axes are the conductivity's principal ones, which are found anew at each doping and temperature.", "While one sign of carrier conducts, the coefficient depends on how the relaxation time changes with energy, and not on its length. The second set of values has scattering in proportion to the density of states, which in doped crystals missed measurements by more, nearly always falling short, and sometimes had the wrong sign.", "The highest power factor is sought among the dopings of 10¹⁷ to 10²¹ per cm³ that give the coefficient the carriers' own sign, and leave the Fermi level within 0.5 eV of the gap.", "Doping only moves the Fermi level in the static crystal's bands, which is crude at 10²¹ per cm³. Phonon drag and polarons are left out, and whether the crystal can be so doped or so heated isn't calculated.", "The remaining notes are on the crystal's structure and ground state.", "The gap in r²SCAN is typically 20 to 30% too narrow, by our tests."], "caution": "Some of these results are doubtful; see the notes after them.", "values": {"net_doping_per_cm3": [1e+18, 1e+19, 1e+20, 1e+21], "seebeck_coefficient_microvolt_per_K": {"300 K": [-354, -169, -48, null], "600 K": [-444, -251, -92, null], "900 K": [-498, -302, -128, null]}, "seebeck_coefficient_with_scattering_by_density_of_states_microvolt_per_K": {"300 K": [-305, -130, -28, null], "600 K": [-395, -205, -58, null], "900 K": [-447, -253, -86, null]}, "seebeck_coefficient_by_axis_microvolt_per_K": {"best conducting": {"300 K": [-354, -169, -48, null], "600 K": [-444, -251, -92, null], "900 K": [-498, -303, -129, null]}, "second": {"300 K": [-355, -170, -49, null], "600 K": [-445, -252, -93, null], "900 K": [-500, -304, -131, null]}, "third": {"300 K": [-354, -168, -47, null], "600 K": [-443, -249, -89, null], "900 K": [-495, -299, -124, null]}}, "conductivity_over_relaxation_time_1e18_per_ohm_m_s": {"300 K": [0.082, 0.82, 7.6, null], "600 K": [0.08, 0.79, 7.5, null], "900 K": [0.077, 0.77, 7.3, null]}, "conductivity_over_relaxation_time_by_axis_1e18_per_ohm_m_s": {"best conducting": {"300 K": [0.093, 0.92, 8.6, null], "600 K": [0.09, 0.89, 8.5, null], "900 K": [0.087, 0.87, 8.3, null]}, "second": {"300 K": [0.085, 0.85, 8.0, null], "600 K": [0.083, 0.83, 7.9, null], "900 K": [0.081, 0.81, 7.8, null]}, "third": {"300 K": [0.069, 0.68, 6.3, null], "600 K": [0.067, 0.66, 6.1, null], "900 K": [0.064, 0.63, 5.9, null]}}, "fermi_level_above_the_conduction_band_bottom_eV": {"300 K": [-0.04, 0.04, 0.22, null], "600 K": [-0.14, -0.01, 0.21, null], "900 K": [-0.25, -0.07, 0.19, null]}, "conductivity_mass_in_electron_masses": {"300 K": [0.34, 0.34, 0.37, null], "600 K": [0.35, 0.35, 0.38, null], "900 K": [0.36, 0.37, 0.38, null]}, "seebeck_mass_in_electron_masses": {"300 K": [0.34, 0.34, 0.35, null], "600 K": [0.34, 0.34, 0.35, null], "900 K": [0.35, 0.35, 0.35, null]}, "highest_power_factor_over_relaxation_time_1e10_W_per_m_K2_s": {"300 K": 2.4, "600 K": 6.7, "900 K": 12}, "doping_at_that_power_factor_per_cm3": {"300 K": 2e+19, "600 K": 5e+19, "900 K": 9e+19}, "seebeck_coefficient_at_that_power_factor_microvolt_per_K": {"300 K": -130, "600 K": -134, "900 K": -135}, "gap_of_these_bands_eV": 3.7}, "structure": {"cell": {"a": 6.379, "b": 4.352, "c": 8.09, "beta": 101.19}, "sites": [["Ba", "2e", 0.2315, 0.25, 0.4267], ["In", "2e", 0.3457, 0.25, 0.8684], ["In", "2e", 0.8442, 0.25, 0.8883], ["O", "2e", 0.0396, 0.25, 0.6946], ["O", "2e", 0.1454, 0.25, 0.0702], ["O", "2e", 0.5593, 0.25, 0.6895], ["O", "2e", 0.6376, 0.25, 0.0693]], "relaxed_in": "r²SCAN", "starting_structure": "a calculated one from the Open Quantum Materials Database"}, "ground_state": {"method": "r²SCAN", "program": "dft", "energy_above_hull_meV_per_atom": 0, "magnetic_order": "none"}, "notes_on_the_results": {"notes": ["The bands are r²SCAN's, corrected by a fit to HSE06's own levels at 38 k-points. Near the edges the fit misses a point that is left out of it by about 6 meV, on average.", "The bands have a gap of 3.70 eV, against a gap of 2.80 eV in r²SCAN with spin–orbit coupling.", "Within 0.3 eV of their bottom, the conduction bands have minima at Γ (one valley).", "A null Seebeck coefficient at one doping is where the Fermi level would lie over 0.5 eV beyond the gap, which wasn't calculated."]}, "run_times": {"this_property": ["r²SCAN+SOC single point with band energies, 7 runs (14 atoms, 48 k-points): from 12 s (bands at 8 k-points) to 27 s (bands at 78 k-points) on 16 vCPUs (AMD EPYC), summing to 2.5 min.", "Gaussian-process model of a hybrid's correction to the bands, 3 runs: 2 to 4 s each on 4 vCPUs (AMD EPYC), summing to 8 s.", "HSE06+SOC single point with band energies, 2 runs (14 atoms, 18 k-points, light settings): 84 s (bands at 12 k-points) and 1.7 min (bands at 18 k-points) on 16 vCPUs (AMD EPYC).", "BoltzTraP2, band interpolation and Boltzmann transport (14 atoms, 13 bands, 303 irreducible k-points): 7 s on 4 vCPUs (AMD EPYC).", "BoltzTraP2, band interpolation and search for valleys (14 atoms, 13 bands, 303 irreducible k-points): 4 s on 4 vCPUs (AMD EPYC).", "Together these used 90 vCPU-minutes."]}}